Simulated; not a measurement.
{"formula": "Sm3IrO7", "space_group": "Pm", "property": "surface energy and band edges", "of": {"face": "(1 0 0)", "terminations": ["half a plane of O, with O at 1.26 Å beneath it as cut", "half a plane of O, with O at 0.32 Å and O at 0.62 Å beneath it as cut"]}, "method": {"name": "r²SCAN on a slab", "program": "our DFT code"}, "notes": ["The cut leaves half of one plane on each side, and a face that ends in a whole plane can have very different values.", "The cut breaks 14.3 Sm–O (2.27 to 3.08 Å) and 2.0 Ir–O (1.90 Å) bonds per nm², besides 2.0 Sm–O (3.20 Å) contacts, for the two new faces together.", "The slab's two sides differ, so its energy and stress are their means, and any pair of numbers is in the order of the terminations.", "The slab is bare and stoichiometric. A learned potential (PET-OMat) chose its cut.", "The values leave out spin–orbit coupling.", "The remaining notes are on the crystal's structure and ground state.", "The crystal's structure is within 0.1 Å of space group Amm2.", "Sm is calculated as trivalent, with its 4f electrons held in the core, so their moment and levels are left out. Its PAW file is pslibrary's, regenerated with an added f projector that was set by agreement with VASP.", "Sm's empty 4f level may really lie below the conduction band, and narrow the gap.", "The ground state's values with spin–orbit coupling are our DFT code's without it, plus the changes that VASP finds in r²SCAN, since our DFT code can't add it with our PAW files that hold 4f electrons in the core.", "The magnetic orders were compared without spin–orbit coupling, which is strong on Ir, and can change which is lowest.", "r²SCAN can choose the wrong magnetic order, or give one to a crystal that really has none."], "caution": "Some of these results are doubtful; see the notes after them.", "values": {"mean_surface_energy_J_per_m2": null, "ionisation_energy_eV": null, "electron_affinity_eV": null}, "structure": {"cell": {"a": 6.514, "b": 7.409, "c": 6.598, "beta": 110.17}, "sites": [["Sm", "1a", 0, 0, 0], ["Sm", "1a", 0.4374, 0, 0.5607], ["Sm", "1b", 0.0452, 0.5, 0.1458], ["Sm", "1b", 0.5935, 0.5, 0.6074], ["Sm", "2c", 0.5547, 0.2471, 0.1165], ["Ir", "2c", 0.0136, 0.2517, 0.5728], ["O", "1a", 0.1055, 0, 0.6699], ["O", "1a", 0.3648, 0, 0.1954], ["O", "1a", 0.6261, 0, 0.9198], ["O", "1b", 0.4145, 0.5, 0.239], ["O", "1b", 0.6681, 0.5, 0.9675], ["O", "1b", 0.9176, 0.5, 0.4743], ["O", "2c", 0.0591, 0.291, 0.8787], ["O", "2c", 0.3123, 0.2933, 0.6073], ["O", "2c", 0.7005, 0.2108, 0.5148], ["O", "2c", 0.9462, 0.2124, 0.2545]], "relaxed_in": "r²SCAN", "starting_structure": "a calculated one from the Materials Project", "slab": {"atoms": 132, "thickness_A": 18.3, "surface_cell": {"a": 9.92, "b": 9.92, "gamma": 96.6}}}, "ground_state": {"method": "r²SCAN", "program": "our DFT code", "energy_above_hull_meV_per_atom": 2, "magnetic_order_without_4f_moments": "antiferromagnetic"}, "notes_on_the_results": {"notes": ["As cut, the slab has an electric field inside, from a polar cut or from charge that passes between its sides, and it wasn't relaxed. Another termination of this face needn't have one. Such a field tilts a slab's levels, and makes its energy depend on its thickness. So its figures are unreliable, and none is given as a value.", "The remaining notes are on the crystal's structure and ground state.", "The crystal's relaxation began in space group Cmcm with 22 atoms in the primitive cell, and didn't keep that symmetry.", "The pattern of the opposed spins is in doubt, since the order that was lowest in rougher runs seems to lack a change of structure by which the ground state gained.", "The ground state's band edges weren't searched for again with spin–orbit coupling, so its gap with that may be too wide.", "Without a U, the gap in r²SCAN of a compound with moments on an open d shell can be several times too narrow.", "By the formula's charges, its Ir has four 5d electrons, and in an octahedron spin–orbit coupling usually leaves such an ion with no moment (J = 0). So the real crystal may well have no moments on Ir, and no order of them. In our tests K₂OsBr₆ and Ba₂YIrO₆ kept their moments even with the coupling, though both are really non-magnetic (Warzanowski et al., doi:10.1103/PhysRevB.108.125120, 2023; and Hammerath et al., arXiv:1707.06027, 2017)."], "on_the_method": {"known_error": "None applies, since it gives no value."}}, "run_times": {"this_property": ["The learned potential PET-OMat, first guess at the structure, which DFT may not use (44 atoms): 19 s on 4 vCPUs (AMD EPYC).", "The learned potential PET-OMat, screening and relaxations of candidate slabs, 5 runs: from 3.1 min (at most 96 atoms, 1 face) to 8.9 min (at most 200 atoms, 8 faces) on 16 vCPUs, summing to 24 min.", "Our DFT code, r²SCAN single point, 25 runs (spin-polarised): from 56 s (44 atoms, 60 k-points) to 16 min (132 atoms, 36 k-points, cell with vacuum) on 16 vCPUs, summing to 3.3 h.", "Our DFT code, r²SCAN single point, 4 runs (132 atoms, spin-polarised, cell with vacuum): from 13 min (36 k-points) to 44 min (45 k-points) on 32 vCPUs (Intel Xeon), summing to 1.7 h.", "Our DFT code, r²SCAN relaxation in a fixed cell, 7 runs (spin-polarised, cell with vacuum): from 3.5 min (88 atoms, 8 k-points, 8 steps) to 16 min (132 atoms, 18 k-points, 7 steps) on 16 vCPUs (AMD EPYC), summing to 61 min.", "Our DFT code, r²SCAN relaxation in a fixed cell, 2 runs (264 atoms, 4 k-points, spin-polarised, cell with vacuum): 9.5 min (7 steps) and 43 min (10 steps) on 32 vCPUs.", "Our DFT code, r²SCAN single point with band energies, 4 runs (spin-polarised): from 15 s (22 atoms, 36 k-points, bands at 1 k-point) to 26 min (264 atoms, 6 k-points, bands at 14 k-points, cell with vacuum) on 16 vCPUs (AMD EPYC), summing to 38 min.", "Our DFT code, r²SCAN single point with band energies, 2 runs (spin-polarised, cell with vacuum): 37 min (132 atoms, 45 k-points, bands at 17 k-points) and 39 min (264 atoms, 6 k-points, bands at 14 k-points) on 32 vCPUs (Intel Xeon).", "Our DFT code, HSE06 single point with band energies (22 atoms, 36 k-points, bands at 7 k-points, spin-polarised): 19 min on 16 vCPUs (Intel Xeon).", "Our DFT code, HSE06 single point, unfinished, 2 runs (88 atoms, spin-polarised, cell with vacuum): 5.0 h (6 k-points) and 8.3 h (8 k-points) on 32 vCPUs (Intel Xeon).", "Together these used 641 vCPU-hours.", "These runs were for 8 cuts of its faces together."]}}